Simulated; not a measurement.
{"formula": "LaRh2O6", "space_group": "P-31m", "property": "orbital make-up of the electronic states", "method": {"name": "r²SCAN, with Löwdin's projections of the states", "program": "our DFT code", "known_error": "In our tests on 61 crystals, our DFT code and VASP agreed within 0.05 eV on a centre and 1 point on a share nine times in ten, but another choice of orbitals often changes a share by 10 to 60% of itself, and typically moves a centre by 0.1 eV, or by 0.3 for an early metal's d and 0.7 for a metal's p."}, "notes": ["Our DFT code projects the states on free atoms' orbitals, made orthogonal by Löwdin's method, and our own script averages over energy, so counts and shares are approximate.", "A shell's centre is the mean energy of the middle 80% of its filled states, over all its element's atoms, and its marks are the means around their 10% and 90% points. Its count includes its share of the bonds, so a formally empty shell has one too.", "What a shell has below the lowest energy that is counted, as in the 2s bands of N, O and F, is left out, so its count can be short.", "Energies are from the valence-band top, and states are counted down to −12 eV. A shell may have gaps between its marks, so its centre is a mean and needn't be a level. Weight in a distant band can pull a mark far out, and the centre too.", "The shares of the highest filled and the lowest empty state are means over any states that are degenerate with them. Those within 0.3 eV can differ, since a flatter band nearby can outweigh that state.", "The rest of the states lies in shells that aren't named, such as most elements' outer s, or in no orbital, as between the atoms. Most metals' empty p shells aren't projected on, so their neighbours' counts and shares take in part of that weight.", "The d shell of La is wide enough to take in part of the neighbours' states, so its weight in the filled states can be too high.", "The f shell of La is empty in the free atom, so its count is mixed in from other states, and its weight in the filled states depends much on the projection.", "The remaining notes are on the crystal's structure and ground state.", "r²SCAN can choose the wrong magnetic order, or give one to a crystal that really has none."], "caution": "The crystal's structure or ground state is in some doubt; see the notes after the results.", "values": {"filled_shells": {"La 5d": {"electrons_per_atom": 1.0, "centre_eV": -3.89, "lower_mark_eV": -6.3, "upper_mark_eV": -0.9}, "La 4f": {"electrons_per_atom": 0.2, "centre_eV": -2.65, "lower_mark_eV": -5.4, "upper_mark_eV": -0.4}, "Rh 4d": {"electrons_per_atom": 6.8, "centre_eV": -3.74, "lower_mark_eV": -6.5, "upper_mark_eV": -0.5}, "O 2p": {"electrons_per_atom": 4.8, "centre_eV": -3.57, "lower_mark_eV": -6.2, "upper_mark_eV": -1.1}}, "shares_within_0.3_eV_of_the_valence_band_top_percent": {"Rh 4d": 50, "O 2p": 46, "La 5d": 1, "La 4f": 1, "the rest": 2}, "shares_within_0.3_eV_of_the_conduction_band_bottom_percent": {"Rh 4d": 51, "O 2p": 43, "La 5d": 2, "La 4f": 1, "the rest": 2}, "shares_of_the_highest_filled_state_percent": {"O 2p": 52, "Rh 4d": 44, "La 5d": 2, "La 4f": 1, "the rest": 2}, "shares_of_the_lowest_empty_state_percent": {"Rh 4d": 53, "O 2p": 36, "La 5d": 6, "La 4f": 1, "the rest": 4}}, "structure": {"cell": {"a": 5.188, "c": 5.146}, "sites": [["La", "1a", 0, 0, 0], ["Rh", "2d", "1/3", "2/3", 0.5], ["O", "6k", 0.3691, 0, 0.2916]], "relaxed_in": "r²SCAN", "starting_structure": "a calculated one from the Alexandria database"}, "ground_state": {"method": "r²SCAN", "program": "our DFT code", "energy_above_hull_meV_per_atom": 62, "magnetic_order": "antiferromagnetic"}, "notes_on_the_results": {"notes": ["The remaining notes are on the crystal's structure and ground state.", "Without a U, the gap in r²SCAN of a compound with moments on an open d shell can be several times too narrow.", "The ground state leaves out spin–orbit coupling, which is strong on Rh, and can change or remove the moments, and with them the order and any gap."]}, "run_times": {"this_property": ["Our DFT code, r²SCAN single point with density of states (18 atoms, 147 k-points, 1,014-point k-mesh for the density of states, spin-polarised): 43 s on 16 vCPUs (AMD EPYC)."]}}